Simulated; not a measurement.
{"formula": "Cs2LiNpBr6", "space_group": "Fm-3m", "property": "effective masses", "method": {"name": "r²SCAN+rVV10 without spin–orbit coupling or phonons, as the bare bands' conductivity masses, averaged over each edge's carriers at 300 K", "program": "The DFT code and BoltzTraP2 26.3.1"}, "notes": ["The distance to the next band is the least at one k-point, among the states within 0.1 eV of the edge.", "The masses are averaged over magnetic domains.", "A density-of-states mass is that of one band with both spins which would hold as many carriers.", "Spin–orbit coupling splits a degenerate valence top, and in our tests on nine cubic crystals made the holes' density-of-states mass 1.8 times lighter.", "The moments are held in their order, which a real crystal may have lost at 300 K. Another order, even of nearly the same energy, can halve or double a heavy mass.", "Values are capped at 50 mₑ. A heavier mass is only rough, and the interpolation's noise can make it far too light.", "In reality an actinide's 5f bands are much changed by spin–orbit coupling and by correlation, which are left out, so the figures for any edge that is made of them are only a rough guide.", "The remaining notes are on the crystal's structure and ground state.", "A partly filled 5f shell has several states in r²SCAN, and a calculation can end in one that is up to 0.1 eV per atom above the lowest, with another gap and another ranking of the magnetic orders.", "The ground state's moments on neptunium are the spins alone, without the orbital moments that spin–orbit coupling brings. The real moments on neptunium, and their order, may be quite different, or they may vanish.", "r²SCAN puts the filled 5f levels of neptunium too high and the empty ones too low, so the real gap may be much wider than r²SCAN's, as it was by 1.5 to 2 eV in our tests of three dioxides.", "r²SCAN+rVV10 can choose the wrong magnetic order, or give one to a crystal that really has none."], "caution": "Some of these results are doubtful; see the notes after them.", "values": {"electron_mass_mₑ": "over 50", "electron_density_of_states_mass_mₑ": 21, "effective_density_of_conduction_states_at_300_K_per_cm3": 2.5e+21, "conduction_bottom_at": "L", "distance_to_the_next_conduction_band_of_its_spin_eV": 0.0, "distance_to_the_conduction_bottom_of_the_other_spin_eV": 0.83, "hole_mass_mₑ": 5.9, "hole_density_of_states_mass_mₑ": 9.3, "effective_density_of_valence_states_at_300_K_per_cm3": 7.1e+20, "valence_top_at": "L", "distance_to_the_next_valence_band_of_its_spin_eV": 0.0, "distance_to_the_valence_top_of_the_other_spin_eV": 1.97}, "structure": {"cell": {"a": 11.12}, "sites": [["Cs", "8c", 0.25, 0.25, 0.25], ["Li", "4a", 0, 0, 0], ["Np", "4b", 0.5, 0.5, 0.5], ["Br", "24e", 0.2425, 0, 0]], "relaxed_in": "r²SCAN+rVV10", "starting_structure": "a calculated one from the Alexandria database"}, "ground_state": {"method": "r²SCAN+rVV10", "program": "dft", "energy_above_hull_meV_per_atom": 8, "magnetic_order": "ferromagnetic", "kind_of_order_is_decided_in_this_method": false}, "notes_on_the_results": {"notes": ["Electrons, whose edge lies at L: 51 mₑ in all directions. Their density-of-states mass, that of one band with both spins which would hold as many carriers as all their valleys do, is 21.3 mₑ. Two bands of one spin meet at the edge, to within 5 meV. The other spin's edge lies about 0.83 eV higher.", "Two bands of one spin meet at the valence top, to within 5 meV.", "The gap of these bands, 1.85 eV, is well under HSE06's, 3.69, so their edges may be other states than the real ones, or have other shapes.", "The remaining notes are on the crystal's structure and ground state.", "The magnetic order is undecided, since the lowest states are too close to rank with confidence.", "A distortion to a lower symmetry strains the crystal by up to 0.8% and shifts atoms by up to 0.02 Å, which is averaged out in the structure that is given."], "on_the_method": {"known_error": "We have no test on magnets or on bands as narrow as its electrons' and holes', whose masses depend strongly on the functional, and whose real carriers often hop as small polarons."}}, "run_times": {"this_property": ["r²SCAN+rVV10 single point with band energies, 6 runs (10 atoms, 5×5×5 k-mesh, spin-polarised): from 19 s (bands at 27 k-points) to 94 s (bands at 320 k-points) on 16 vCPUs, summing to 4.7 min.", "BoltzTraP2, band interpolation and Boltzmann transport (10 atoms, 7 bands, 163 irreducible k-points): 4 s on 4 vCPUs (AMD EPYC).", "Together these used 75 vCPU-minutes."]}}